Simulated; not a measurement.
{"formula": "VMnB", "space_group": "P-62m", "property": "orbital make-up of the electronic states", "method": {"name": "r²SCAN, with Löwdin's projections of the states", "program": "our DFT code", "known_error": "In our tests on 61 crystals, our DFT code and VASP agreed within 0.05 eV on a centre and 1 point on a share nine times in ten, but another choice of orbitals often changes a share by 10 to 60% of itself, and typically moves a centre by 0.1 eV, or by 0.3 for an early metal's d and 0.7 for a metal's p."}, "notes": ["Our DFT code projects the states on free atoms' orbitals, made orthogonal by Löwdin's method, and our own script averages over energy, so counts and shares are approximate.", "A shell's centre is the mean energy of the middle 80% of its filled states, over all its element's atoms, and its marks are the means around their 10% and 90% points. Its count includes its share of the bonds, so a formally empty shell has one too.", "Energies are from the Fermi level, and states are counted down to −12 eV, or −17 for V 3d and B 2p. A shell may have gaps between its marks, so its centre is a mean and needn't be a level. Weight in a distant band can pull a mark far out, and the centre too.", "Densities of states are of both spins, and are converged to about 5%, except beside narrow peaks and in dips. Those at the Fermi level are averaged over about 0.1 eV, so beside a steep edge they take in its tail.", "The rest of the states lies in shells that aren't named, such as most elements' outer s, or in no orbital, as between the atoms. Most metals' empty p shells aren't projected on, so their neighbours' counts and shares take in part of that weight."], "structure": {"cell": {"a": 5.844, "c": 2.867}, "sites": [["V", "3f", 0.4098, 0, 0], ["Mn", "3g", 0.7459, 0, 0.5], ["B", "1a", 0, 0, 0], ["B", "2d", "1/3", "2/3", 0.5]], "relaxed_in": "r²SCAN", "starting_structure": "a calculated one from the Open Quantum Materials Database"}, "values": {"filled_shells": {"V 3d": {"electrons_per_atom": 3.9, "centre_eV": -2.41, "lower_mark_eV": -5.5, "upper_mark_eV": -0.7}, "Mn 3d": {"electrons_per_atom": 5.9, "centre_eV": -2.03, "lower_mark_eV": -4.6, "upper_mark_eV": -0.4}, "B 2p": {"electrons_per_atom": 2.7, "centre_eV": -3.65, "lower_mark_eV": -5.9, "upper_mark_eV": -1.6}}, "states_at_the_fermi_level_per_eV_per_atom": 0.28, "mean_states_per_eV_per_atom_in_ranges_from_the_fermi_level": {"−1.5 to 0 eV": 0.77, "−0.3 to 0 eV": 0.47, "0 to 0.3 eV": 0.23, "0 to 1.5 eV": 0.65}, "shares_at_the_fermi_level_percent": {"Mn 3d": 59, "V 3d": 31, "B 2p": 7, "the rest": 3}, "states_at_the_fermi_level_per_eV_per_atom_of_its_element": {"V 3d": 0.26, "Mn 3d": 0.5, "B 2p": 0.058}}, "ground_state": {"method": "r²SCAN", "program": "our DFT code", "energy_above_hull_meV_per_atom": 69, "magnetic_order": "none"}, "notes_on_the_results": {"notes": ["Within 1.5 eV of the Fermi level the density of states, per eV and atom and averaged over about 0.1 eV, is highest (1.50) at +1.45 eV. Within 1.5 eV of the Fermi level it is lowest (0.19) at +0.35 eV."]}, "run_times": {"this_property": ["Our DFT code, r²SCAN single point with density of states (9 atoms, 588 k-points, 3,887-point k-mesh for the density of states): 54 s on 4 vCPUs (AMD EPYC)."]}}